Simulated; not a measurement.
{"step": "CH3CH2OH* → CH3CHOH* + H*", "face": "Pt(111)", "about": "Part of a network of reactions for the thermal atomic layer deposition of Pt on itself. The slab was cut from the crystal at rev-vdW-DF2's lattice (a = 3.954 Å), and is 6.8 Å thick, with its lowest 50% of atoms held. In rev-vdW-DF2's tests of this slab with Cl, CO and an adatom, a finer k-mesh than the energies' moved an energy of adsorption by up to 0.02 eV (1.5%), a wider cell (where the site was the same) by 0.03 eV (1.7%), and more held layers by 0.04 eV (2.7%), where the percentages are of those energies' mean size.", "method": "Plane-wave PAW DFT in our DFT code. rev-vdW-DF2 made the structures and vibrations, from starts that learned potentials proposed, and r²SCAN+rVV10, optB88-vdW and RPBE are single points on those structures. optB88-vdW is close kin to rev-vdW-DF2, so their agreement shows little, and RPBE has no dispersion, so it binds large fragments too weakly. A star marks what is adsorbed. Each fragment is alone in its cell on a clean face, where a film that grows is crowded and rough. Energies are electronic, with no zero-point energy unless they say so. The slab is Pt76, with its lowest 38 atoms held, in a cell of 1.29 nm² by 25 Å, with a dipole correction. Its k-mesh is 2×2 shifted for structures and 3×3 shifted for energies, which are extrapolated from a Gaussian smearing of 0.2 eV. Each energy had a search for lower electronic states. rev-vdW-DF2's also tested for a magnet, and the other methods have spin only where it found one. Wavenumbers are with the slab held still, so by the reduced mass the stretch of a bond to one of its atoms is too low, by up to about half where that atom is much the lighter. Reactants and products are each at their lowest found, and apart, from runs that aren't among those timed here. Free molecules and solids were relaxed in rev-vdW-DF2 too, in cells and meshes of their own, and each method has one cutoff for them and the slab. Atoms count as bonded within 1.22 times the sum of their covalent radii plus 0.1 Å, and hollows of different stacking aren't told apart.", "search": "The learned potential PET-MAD began 18 scans and 40 guesses with the bonds half made, and refined the lowest, which it also tried at 24 other places. Another learned potential climbed from 32 copies of the lowest tops. DFT tried 3 of the lowest paths, and a lower one may exist. Moves between sites and conformers are taken to be faster than the step. One calculator jumped between all these structures, which is the likely cause of any warning on its trajectory's energy.", "known_errors": ["Against 15 barriers of small molecules on Ru, Rh, Ir and NiAl, derived from measurements (three are those of functionals that match molecular beams, one of them RPBE), the mean absolute error was 0.41 eV (46% of the mean size) in rev-vdW-DF2, 0.50 (55%) in r²SCAN+rVV10, 0.35 (39%) in optB88-vdW and 0.16 (18%) in RPBE. On average rev-vdW-DF2 put the 7 from the gas 0.56 eV (77%) too low, the 5 splittings on the surface 0.29 eV (31%) too low and the 3 recombinations 0.28 eV (22%) too high. In rev-vdW-DF2, 29 differences between them of over 0.2 eV (0.87 on average) were 58% off, and 86% had the right sign. So rev-vdW-DF2 missed our pass mark (0.2 eV and 25%, with differences under 50% off and 85% right in sign). RPBE met it. Trends between faces are barely tested. No measured case had a halogen, a precursor or a large ligand, or was on Mo or a silicide.", "A random 162 steps were searched again on PET-MAD alone, about three times as hard and from another seed. In rev-vdW-DF2 its top was over 0.1 eV lower (about 14% of a typical barrier) in 24, and that much higher in 11. Only 10 of the lower ones were converged saddles that lead to the products, and those were at most 0.5 eV lower.", "As a test of the program alone, VASP made r²SCAN+rVV10 single points on the same structures for 1099 steps of smaller fragments without spin. Its barriers differed from our DFT code's by a mean 0.004 eV (0.6% of their mean size), and by at most 0.03."], "outcome": "The top is a saddle that was converged on DFT's forces, with a negative curvature along its mode. DFT relaxations from its two sides gave the structures before and after it. Those could stop at 0.05 eV/Å, so either may be a shelf and no true minimum.", "top_above_the_reactants_eV": {"rev-vdW-DF2": 0.58, "r²SCAN+rVV10": 0.58, "optB88-vdW": 0.67, "RPBE": 0.63, "range": "0.09 eV, 15% of their mean size (0.09 eV without RPBE)"}, "top_above_the_free_molecule_eV": {"rev-vdW-DF2": -0.1, "r²SCAN+rVV10": -0.3, "optB88-vdW": -0.06, "RPBE": 0.75, "range": "1.05 eV, 347% of their mean size (0.24 eV without RPBE)", "signs": "differ, but only by RPBE's"}, "reaction_energy_eV": {"rev-vdW-DF2": -0.29, "r²SCAN+rVV10": -0.41, "optB88-vdW": -0.2, "RPBE": -0.12, "range": "0.29 eV, 114% of their mean size (0.21 eV without RPBE)", "signs": "agree"}, "rates": {"about": "By transition-state theory, at kT/h over the highest in free energy of the top and the two sides, with no tunnelling, diffusion or count of equivalent paths. Where two fragments meet, a constant is per site, and is to be multiplied by both coverages. The adsorbate's atoms vibrate harmonically on a rigid slab, with imaginary modes and those under 50 cm⁻¹ raised to that, which understates the entropy of what is loosely bound.", "°C": [200, 300, 400], "forward": {"rev-vdW-DF2_zero_point_change_to_the_top_eV": -0.15, "rev-vdW-DF2_prefactor_over_the_top_at_300_°C_per_s": "7.6e+12", "log10_rate_constant_per_s": {"rev-vdW-DF2": [8.3, 9.2, 9.8], "r²SCAN+rVV10": [8.3, 9.2, 9.8], "optB88-vdW": [7.3, 8.3, 9.0], "RPBE": [7.7, 8.6, 9.3], "range": [1.0, 0.9, 0.8], "range_without_RPBE": [1.0, 0.9, 0.8]}}, "backward": {"rev-vdW-DF2_zero_point_change_to_the_top_eV": 0.02, "rev-vdW-DF2_prefactor_over_the_top_at_300_°C_per_s": "2.7e+13", "log10_rate_constant_per_s": {"rev-vdW-DF2": [4.0, 5.7, 6.8], "r²SCAN+rVV10": [2.7, 4.6, 6.0], "optB88-vdW": [3.9, 5.6, 6.8], "RPBE": [5.2, 6.6, 7.7], "range": [2.5, 2.0, 1.7], "range_without_RPBE": [1.3, 1.1, 0.8]}}, "from_the_gas": {"about": "Of an ideal gas that is trapped at every collision, and then either leaves or takes this step, on 15 sites a nm².", "collisions_per_site_and_s_at_10_Pa": [12000.0, 11000.0, 10000.0], "log10_chance_per_collision": {"rev-vdW-DF2": [-1.3, -1.6, -1.7], "r²SCAN+rVV10": [-0.1, -0.2, -0.4], "optB88-vdW": [-1.8, -1.9, -2.0], "RPBE": [-10.4, -9.0, -8.1], "range": [10.3, 8.8, 7.7], "range_without_RPBE": [1.7, 1.7, 1.6]}}}, "in_rev-vdW-DF2": {"apart": {"CH3CH2OH*": "O to 1 Pt", "CH3CHOH*": "C to 1 Pt", "H*": "H to 3 Pt"}, "along_the_path": {"before": {"eV_against_the_top_on_the_structures_mesh": -0.59, "parting_C5–H7_Å": 1.11, "bonded": "O to 1 Pt"}, "top": {"eV_against_the_top_on_the_structures_mesh": 0.0, "parting_C5–H7_Å": 1.59, "bonded": "C to 1 Pt; H to 1 Pt"}, "after": {"eV_against_the_top_on_the_structures_mesh": -0.72, "parting_C5–H7_Å": 2.65, "bonded": "C to 1 Pt; H to 3 Pt"}}, "at_the_top": {"bonds_to_the_slab_Å": {"C5–Pt(s)": [2.49], "H7–Pt(s)": [1.63]}, "own_bonds_Å": {"C1–H2": 1.1, "C1–H3": 1.1, "C1–H4": 1.1, "C1–C5": 1.5, "C5–H6": 1.1, "C5–O8": 1.35, "O8–H9": 0.99}, "bader_charge_e": 0.33, "bader_charges_e": {"C1": 0.04, "H2": 0.04, "H3": 0.04, "H4": 0.04, "C5": 0.56, "H6": 0.09, "H7": 0.03, "O8": -1.07, "H9": 0.56}, "work_function_eV": {"clean": 5.95, "with_it": 5.31}, "d_band_centre_of_the_bonded_atoms_when_clean_eV": -2.18, "largest_move_of_a_slab_atom_Å": 0.12, "wavenumbers_cm-1": "780i 38 47 55 154 173 227 361 427 550 575 884 916 1002 1072 1193 1255 1348 1389 1420 1428 1915 2936 2983 3010 3041 3357", "structure_Å": "C1 0.00 0.00 3.45; H2 0.98 0.48 3.54; H3 -0.34 -0.31 4.45; H4 -0.72 0.71 3.03; C5 0.06 -1.24 2.60; H6 -0.91 -1.69 2.37; H7 0.73 -0.37 1.44; O8 1.04 -2.09 2.96; H9 0.98 -2.92 2.42; Pt(s) 0.09 -1.06 0.11"}}, "notes": ["In RPBE the reactant lies above the free molecule at this structure, so that method's rates here mean little.", "No barrier was sought between the gas and its adsorbed state."], "run_times": ["a search for a fragment's poses with the learned potential PET-MAD (85 atoms): 684 s on 16 vCPUs (AMD EPYC).", "a search for a step's saddles with the learned potential PET-MAD (85 atoms): 1,514 s on 16 vCPUs (AMD EPYC).", "rev-vdW-DF2 search for a saddle and its ends in our DFT code, with the learned potential PET-MAD choosing the steps (85 atoms): 2,629 s on 16 vCPUs (Intel Xeon).", "rev-vdW-DF2 relaxation of a slab in our DFT code (76 atoms): 85 s on 16 vCPUs (Intel Xeon).", "rev-vdW-DF2 single point on a slab in our DFT code, with a search for lower electronic states, 3 runs (76 to 85 atoms): 26 to 611 s each on 16 vCPUs (AMD EPYC).", "r²SCAN+rVV10 single point on a slab in our DFT code, with a search for lower electronic states, 2 runs (76 to 85 atoms): 201 to 336 s each on 16 vCPUs (AMD EPYC).", "optB88-vdW single point on a slab in our DFT code, with a search for lower electronic states, 2 runs (76 to 85 atoms): 106 to 121 s each on 16 vCPUs (AMD EPYC, Intel Xeon).", "RPBE single point on a slab in our DFT code, with a search for lower electronic states, 2 runs (76 to 85 atoms): 84 to 88 s each on 16 vCPUs (AMD EPYC, Intel Xeon).", "searches for saddles and their ends with a learned potential, and not DFT (85 atoms): 13 s on one shared H100.", "rev-vdW-DF2 force constants of an adsorbate by finite differences in our DFT code, 2 runs (85 atoms): 846 to 1,027 s each on 16 vCPUs (Intel Xeon)."]}